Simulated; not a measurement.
{"formula": "GaAlS3", "space_group": "Cc", "property": "piezoelectric response", "method": {"name": "r²SCAN, from the Berry phases and stresses of strained cells, the Born charges and the vibrations at Γ, at 0 K", "program": "dft", "known_error": "In our tests of r²SCAN on three crystals like wurtzite, d₃₃ was 2 to 20% from the measured one, and a soft crystal's coefficients, or those whose electrons' and atoms' parts largely cancel, can be much further off."}, "notes": ["The coefficients are the independent ones of one domain, in Voigt's notation, with x along a and y in the plane of a and b. e is for a held strain, and d for a free crystal. Both change sign in the inverted crystal.", "The remaining notes are on the crystal's structure and ground state.", "The gap in r²SCAN is typically 20 to 30% too narrow, by our tests."], "caution": "The crystal's structure or ground state is in some doubt; see the notes after the results.", "values": {"largest_longitudinal_e_C_per_m2": 0.13, "largest_longitudinal_d_pC_per_N": 2.7, "largest_shear_d_pC_per_N": 6.4, "size_of_hydrostatic_d_pC_per_N": 4.8, "largest_longitudinal_g_mV_m_per_N": 41.2, "largest_thickness_coupling_k2_percent": 0.5, "largest_shear_thickness_coupling_k2_percent": 1.4, "largest_clamped_film_e31f_C_per_m2": 0.27, "largest_harvesting_figure_GPa": 0.77, "e_C_per_m2": {"e11": -0.13, "e12": -0.1, "e13": 0.07, "e15": -0.11, "e24": -0.14, "e26": -0.04, "e31": 0.09, "e32": 0.2, "e33": 0.05, "e35": 0.11}, "d_pC_per_N": {"d11": -2.4, "d12": -1.3, "d13": 1.0, "d15": -4.2, "d24": -5.1, "d26": -2.0, "d31": 0.9, "d32": 3.1, "d33": -0.1, "d35": 4.2}, "elastic_constants_GPa": {"C11": 57.9, "C12": 18.6, "C13": 17.5, "C22": 61.1, "C23": 23.0, "C33": 109, "C44": 27.4, "C55": 26.8, "C66": 23.1, "C15": -5.0, "C25": -1.1, "C35": -7.5, "C46": -2.3}}, "structure": {"cell": {"a": 11.277, "b": 6.476, "c": 7.04, "beta": 121.31}, "sites": [["Ga", "4a", 0, 0.0996, 0], ["Al", "4a", 0.1583, 0.4325, 0.4885], ["S", "4a", 0.127, 0.09, 0.3844], ["S", "4a", 0.2933, 0.4208, 0.8701], ["S", "4a", 0.4588, 0.0887, 0.3562]], "relaxed_in": "r²SCAN", "starting_structure": "a calculated one, made by putting other elements into a structure from the Materials Project or the Crystallography Open Database and relaxing it with the learned potential PET-OMat"}, "ground_state": {"method": "r²SCAN", "program": "dft", "energy_above_hull_meV_per_atom": 10, "magnetic_order": "none"}, "notes_on_the_results": {"notes": ["The longitudinal e is largest in size along (x, y, z) = (0.99, 0.00, 0.13), at −0.13 C/m². Of that, +0.07 comes from the electrons with the atoms held, and −0.20 from the atoms' shifts, to which the vibration at 502 cm⁻¹ (64% Al and 36% S, by kinetic energy) gives −0.26.", "A plate's most nearly longitudinal thickness vibration has a coupling k² of up to 0.5%, with the plate's normal along (x, y, z) = (0.98, 0.00, 0.20). Along it, the static permittivity with the cell held is 7.4, and the stiffness against stretching is 55 GPa. A shear thickness vibration's k² is up to 1.4%, with the normal along (x, y, z) = (−0.97, 0.00, 0.24). Its motion is along (x, y, z) = (0.45, 0.00, 0.90), with an e of 0.17 C/m² in size and a stiffness at zero field of 27.3 GPa. The static permittivity along that normal is 8.8.", "In a film that its substrate holds in the plane, the transverse coefficient e₃₁,f, which is the charge on its faces for a stretch in the plane, is up to 0.27 C/m² in size, with the film's normal along (x, y, z) = (−0.53, 0.32, 0.79). With that normal, e₃₁,f is +0.27 C/m² for a stretch along (x, y, z) = (0.55, −0.58, 0.60), against +0.20 for one across that. Of the +0.27, −0.13 comes from the electrons with the atoms held, and +0.40 from the atoms' shifts, to which the vibration at 95 cm⁻¹ (62% S, 27% Ga and 12% Al, by kinetic energy) gives +0.23. The harvesting figure e₃₁,f²/ε is up to 0.77 GPa, with the normal along (x, y, z) = (−0.45, −0.45, 0.77), where e₃₁,f is 0.26 C/m² in size and the film's relative permittivity is 10.3.", "In size, the largest longitudinal d is 2.7 pC/N, along (x, y, z) = (0.98, 0.00, 0.17). The largest voltage coefficient g of a plate with electrodes on its faces, which is d over the free crystal's permittivity, both along its normal, is 41.2 mV m/N, along (x, y, z) = (0.98, 0.00, 0.21). The largest shear coefficient of any cut is 6.4 pC/N in size, with the field along (x, y, z) = (−0.94, 0.00, 0.35), and the shear in a plane that contains the field. The hydrostatic coefficient, which is the polarisation that an equal pressure on all sides gives, is 4.8 pC/N in size.", "The remaining notes are on the crystal's structure and ground state.", "The crystal lies 10 meV per atom above another structure of this formula, one built by analogy with a form of GaCrSe₃, in space group Pnma."]}, "run_times": {"this_property": ["r²SCAN DFPT Γ-point phonons, permittivity and Born charges with their ground state (10 atoms, 72 k-points, further k-points of its own for the field's response): 34 s on 16 vCPUs (AMD EPYC).", "r²SCAN single point with Berry-phase polarisation, 9 runs (10 atoms, 4×4×4 k-mesh): 12 to 18 s each on 4 vCPUs, summing to 2.2 min.", "Together these used 18 vCPU-minutes."]}}